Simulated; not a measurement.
{"material": "amorphous Hf₄₁Al₃₉Si₂₀ oxynitride with 45% N", "family": "amorphous high-κ oxides", "design": {"base": "Hf", "second": "Si", "second_percent": 20, "third": "Al", "third_percent": 39, "fourth": null, "fourth_percent": 0, "nitrogen": 45}, "nominal_atomic_percent": {"Al": 15.77, "Hf": 16.58, "N": 26.81, "O": 32.76, "Si": 8.09}, "method": "One cell of this glass, which learned potentials quenched from the melt and DFT then relaxed. One cell's values scatter about the glass's. Springs kept the hot anions from pairing. So fast a quench leaves more disorder than a real glass has, and the composition may really crystallise or unmix. VASP then calculated the cells in r²SCAN+rVV10 at one k-point, without spin. A cell counts as relaxed if no force is over 0.15 eV/Å. A learned potential proposes how the ions follow a strain or a field, and directions in which it slides are pinned. That can leave one cell's modulus a fifth too high. The moduli are Voigt's averages, an upper bound. Neighbours are counted within 1.32 times the cation's usual distance to its three nearest anions, and their means are over the cations. The mean bond length averages each kind of bond's median. The formation energy is from the elements' crystals and molecules, whose runs had their own cutoff and k-meshes, with no correction. The electrons' responses are plain r²SCAN's. The spectrum is of independent electrons on a finer mesh, with the empty bands raised by HSE06's shift. Tauc's line is fitted where α is 30,000 to 200,000 per cm, and no gap is given where it ends well below the cells' lowest transitions. The index is at 633 nm, from ε∞ in a finite field, with that spectrum's dispersion.", "check_against_measurements": {"summary": "Against measurements on dense films and bulk glasses of oxides and oxynitrides, this method's mean error, and its root-mean-square error in a change, were: density 1% low and 5% (45 cases); Young's modulus 18% low and 21% (29 cases); index 1% high and 3% (34 cases); dielectric constant κ 3% low and 37% (76 cases); Tauc gap 13% low and 23% (31 cases, and 1 with no value). Over amorphous materials of all sorts, they were 1% high and 2% for 50 bond lengths, and 1% high and 13% for 53 coordination numbers. No formation energy or thermal conductivity was compared.", "properties": {"density": {"bar": "met", "least_change_taken_as_resolved": "12%"}, "Young's modulus": {"bar": "missed, with an error in a change of 21% (23% among films), against a bar of 11% and 64% for predicting no change", "least_change_taken_as_resolved": "26%"}, "refractive index": {"bar": "missed, with an error in a change of 4.1% among films, against a bar of 3.5% and 19% for predicting no change", "least_change_taken_as_resolved": "7%"}, "dielectric constant κ": {"bar": "missed, with an error in a change of 37% (45% among films), against a bar of 15% and 90% for predicting no change", "least_change_taken_as_resolved": "57%"}, "Tauc gap": {"bar": "missed, with an error in a change of 23%, against a bar of 9% and 39% for predicting no change", "least_change_taken_as_resolved": "26%"}, "mean bond length": {"bar": "missed, with an error in a change of 2.7% among films, against a bar of 2% and 22% for predicting no change", "least_change_taken_as_resolved": "4%"}, "mean coordination number": {"bar": "missed, with an error in a change of 13% (15% among films), against a bar of 10% and 69% for predicting no change", "least_change_taken_as_resolved": "17%"}}}, "atoms_in_the_cell": {"Al": 16, "Hf": 16, "N": 26, "O": 33, "Si": 8}, "density_g_per_cm3": 6.535, "youngs_modulus_gpa": 163.357, "mean_coordination": 5.225, "mean_bond_length_angstrom": 1.981, "formation_energy_ev_per_atom": -2.491, "static_dielectric_constant": 17.299, "refractive_index": 2.131, "tauc_gap_ev": 3.884, "bulk_modulus_gpa": 132.084, "shear_modulus_gpa": 63.127, "electronic_dielectric_constant": 4.367, "hse06_gap_between_levels_at_gamma_ev": 4.004, "failures": [], "structure_from_the_learned_potential": {"cubic_cell_side_angstrom": 10.394, "positions_angstrom": {"Al": [[7.542, 10.273, 7.828], [2.022, 1.618, 6.269], [9.972, 7.546, 8.332], [1.469, 2.344, 3.731], [1.852, 2.858, 0.865], [10.114, 10.208, 3.983], [2.808, 1.071, 8.959], [5.877, 1.385, 9.855], [0.245, 3.732, 5.863], [4.646, 2.315, 2.34], [9.297, 2.836, 2.672], [10.389, 5.407, 3.234], [2.161, 0.336, 1.858], [2.367, 9.098, 7.02], [8.987, 0.677, 0.095], [2.763, 5.002, 4.05]], "Hf": [[8.171, 2.323, 5.626], [1.811, 6.275, 6.66], [4.424, 5.045, 1.599], [4.424, 6.597, 9.269], [1.326, 5.911, 0.639], [4.598, 8.039, 1.85], [6.2, 4.372, 3.92], [7.575, 5.262, 1.081], [4.221, 10.28, 4.234], [7.17, 7.689, 3.41], [1.769, 8.168, 3.421], [7.033, 0.554, 2.544], [7.234, 8.612, 10.356], [9.677, 3.638, 8.527], [7.349, 7.197, 7.059], [4.988, 2.128, 7.142]], "N": [[10.215, 2.049, 6.724], [6.441, 9.096, 1.976], [0.443, 7.132, 2.131], [5.83, 2.921, 8.833], [3.373, 6.711, 3.257], [5.274, 8.412, 4.246], [5.942, 5.69, 7.842], [1.206, 3.936, 9.914], [1.631, 0.253, 7.707], [2.764, 8.402, 5.332], [5.605, 1.248, 3.745], [5.191, 8.377, 10.081], [6.329, 8.924, 7.613], [0.858, 4.575, 7.378], [3.85, 5.9, 5.747], [4.561, 0.494, 8.782], [9.463, 6.807, 6.737], [5.701, 5.36, 10.338], [5.623, 3.605, 5.861], [3.26, 9.392, 2.446], [6.051, 6.118, 2.585], [3.28, 6.502, 0.563], [2.911, 2.633, 7.888], [8.106, 4.443, 9.53], [8.2, 7.19, 1.282], [7.392, 0.262, 9.665]], "O": [[8.783, 0.986, 4.129], [0.779, 9.886, 2.551], [7.831, 3.269, 3.847], [1.108, 0.874, 4.727], [9.477, 9.364, 0.458], [5.57, 1.274, 1.17], [8.809, 3.995, 6.57], [3.661, 0.836, 5.957], [2.982, 5.449, 8.297], [4.177, 4.002, 3.463], [8.263, 7.627, 8.875], [1.195, 5.795, 4.74], [3.594, 3.245, 1.048], [6.503, 6.004, 5.344], [8.543, 1.64, 1.515], [9.062, 6.42, 4.036], [8.87, 9.081, 2.959], [0.266, 6.698, 9.675], [1.662, 4.664, 2.482], [7.926, 8.289, 5.308], [1.222, 7.913, 7.632], [2.996, 1.552, 2.953], [9.297, 9.939, 7.609], [2.178, 1.113, 0.243], [0.134, 8.624, 4.82], [0.67, 2.225, 2.106], [9.955, 1.535, 9.247], [3.712, 8.368, 7.981], [9.302, 4.525, 1.976], [2.064, 3.246, 5.184], [10.266, 3.515, 4.122], [6.983, 1.205, 6.789], [6.121, 3.666, 1.965]], "Si": [[2.122, 4.029, 8.437], [4.974, 9.26, 8.575], [6.453, 4.459, 9.044], [5.351, 5.217, 6.318], [9.531, 8.204, 1.677], [10.385, 0.741, 7.788], [4.034, 7.359, 4.763], [9.393, 7.505, 5.243]]}}, "structure_relaxed_by_dft": {"cubic_cell_side_angstrom": 10.382, "positions_angstrom": {"Al": [[7.533, 10.249, 7.821], [2.017, 1.63, 6.272], [9.957, 7.554, 8.317], [1.478, 2.349, 3.725], [1.851, 2.865, 0.869], [10.106, 10.188, 3.986], [2.806, 1.075, 8.947], [5.86, 1.374, 9.851], [0.228, 3.726, 5.851], [4.651, 2.323, 2.33], [9.298, 2.848, 2.652], [10.382, 5.407, 3.225], [2.142, 0.346, 1.854], [2.372, 9.093, 7.004], [8.978, 0.678, 0.099], [2.768, 4.991, 4.066]], "Hf": [[8.146, 2.312, 5.605], [1.798, 6.275, 6.649], [4.406, 5.044, 1.607], [4.4, 6.591, 9.26], [1.319, 5.892, 0.628], [4.581, 8.057, 1.846], [6.199, 4.347, 3.907], [7.566, 5.264, 1.076], [4.202, 10.286, 4.229], [7.164, 7.671, 3.42], [1.763, 8.154, 3.424], [7.026, 0.557, 2.556], [7.229, 8.604, 10.368], [9.658, 3.624, 8.497], [7.337, 7.187, 7.057], [5.0, 2.118, 7.115]], "N": [[10.196, 2.042, 6.717], [6.436, 9.09, 1.972], [0.444, 7.109, 2.135], [5.802, 2.909, 8.826], [3.379, 6.701, 3.25], [5.275, 8.404, 4.209], [5.933, 5.68, 7.831], [1.194, 3.931, 9.894], [1.629, 0.253, 7.702], [2.785, 8.413, 5.322], [5.609, 1.259, 3.773], [5.189, 8.369, 10.071], [6.31, 8.913, 7.584], [0.853, 4.572, 7.354], [3.838, 5.885, 5.733], [4.554, 0.489, 8.775], [9.456, 6.785, 6.738], [5.686, 5.349, 10.328], [5.649, 3.603, 5.862], [3.24, 9.391, 2.445], [6.074, 6.078, 2.586], [3.274, 6.498, 0.568], [2.893, 2.629, 7.863], [8.095, 4.437, 9.503], [8.202, 7.18, 1.284], [7.385, 0.262, 9.656]], "O": [[8.768, 0.957, 4.161], [0.771, 9.86, 2.549], [7.842, 3.254, 3.815], [1.124, 0.873, 4.718], [9.462, 9.358, 0.466], [5.557, 1.252, 1.179], [8.786, 3.982, 6.55], [3.657, 0.843, 5.96], [2.964, 5.457, 8.283], [4.172, 3.991, 3.474], [8.248, 7.627, 8.865], [1.194, 5.809, 4.714], [3.591, 3.245, 1.042], [6.479, 6.019, 5.329], [8.539, 1.643, 1.519], [9.052, 6.403, 4.033], [8.858, 9.065, 2.969], [0.294, 6.748, 9.668], [1.679, 4.642, 2.474], [7.92, 8.272, 5.314], [1.207, 7.921, 7.597], [3.002, 1.554, 2.949], [9.288, 9.911, 7.604], [2.176, 1.119, 0.241], [0.139, 8.605, 4.823], [0.676, 2.208, 2.103], [9.938, 1.535, 9.234], [3.702, 8.349, 7.973], [9.31, 4.528, 1.95], [2.064, 3.258, 5.177], [10.265, 3.514, 4.107], [6.977, 1.206, 6.795], [6.081, 3.624, 1.974]], "Si": [[2.111, 4.028, 8.417], [4.966, 9.243, 8.565], [6.432, 4.448, 9.038], [5.346, 5.214, 6.305], [9.53, 8.193, 1.685], [10.372, 0.735, 7.775], [4.041, 7.352, 4.751], [9.385, 7.484, 5.245]]}}, "run_times": ["melt and quench on the learned potential PET-MAD-S 1.6 (with VASP's single points, to correct its pressure), 6 runs (99 to 101 atoms): 6,909 to 7,823 s each on 4 vCPUs (AMD EPYC).", "r²SCAN+rVV10 relaxation in VASP, 6 runs (99 to 101 atoms): 261 to 834 s each on 16 vCPUs (AMD EPYC, Intel Xeon).", "r²SCAN response to a field in VASP, 4 runs (99 atoms): 802 to 1,262 s each on 16 vCPUs (AMD EPYC, Intel Xeon).", "r²SCAN+rVV10 force constants in VASP, 4 runs (99 atoms): 453 to 677 s each on 16 vCPUs (AMD EPYC, Intel Xeon).", "r²SCAN+rVV10 elastic constants in VASP, 6 runs (99 to 101 atoms): 781 to 1,045 s each on 16 vCPUs (AMD EPYC, Intel Xeon).", "HSE06 levels in VASP, 4 runs (99 atoms): 161 to 222 s each on 16 vCPUs (AMD EPYC, Intel Xeon).", "r²SCAN optical spectrum in VASP, 4 runs (99 atoms): 442 to 803 s each on 16 vCPUs (AMD EPYC, Intel Xeon)."]}